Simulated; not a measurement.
{"material": "amorphous SiO₂/largely crystalline HfO₂ with an oxide layer of 50% B and 50% Bi", "family": "dipole layers between amorphous silica and largely crystalline hafnia", "design": {"dopant": "Bi", "codopant": "B", "share": 50}, "added_cations_1e14_per_cm2": {"B": 3.63, "Bi": 3.63}, "method": "Learned potentials made this structure. NEP89 quenched the two films, and PET-MAD relaxed them, and then, with every mass set to 25 u, melted the middle of the stack at 5000 K, held it at 3200 K for 4.5 ps, cooled it to 1400 K in 9 ps and then to 100 K, and relaxed it. r²SCAN at 500 eV (PAW, Γ point, dipole correction) then relaxed it for up to 12 steps, towards 0.12 eV/Å. Atoms tagged 0 stayed where the potentials put them, and those tagged 2 moved as one body. The undoped stacks' and crystalline oxides' values were calculated beforehand in the DFT code, with the same PAW files. A threshold shift is the vacuum step of a blank, which is the same stack with a layer of HfO₂, less this stack's.", "check_against_measurements": "This method missed its check: for six elements, differences between mean shifts were 0.32 V off, where 0.25 was allowed and predicting no change gives 0.44. That supports a large change's direction, and not its size. The other quantities are unchecked. No measured shift was compared for B. No measured shift was compared for Bi.", "limits": "There is no silicon channel, gate metal or fixed charge, and the layer was put at the interface by hand. The potentials have no explicit long-range electrostatics. PET-MAD's energies favour large dipoles more than r²SCAN's do, so it probably exaggerates differences between layers. The slab's free faces can set its gap. The melt's height is fixed by an assumed volume for each oxide, which the added thickness mostly repeats.", "note": "This is one small glass. Its step scatters from glass to glass by 0.6 to 1.2 V, depending on the layer, so only the mean of many is a prediction. A state's shares are as the DFT code divides it among the atoms, and another division would give other shares.", "zero_of_the_shifts": "The blank only adds HfO₂ to HfO₂, which should shift nothing, yet its vacuum step lies 0.26 ± 0.05 V from that of the stack with no layer, for an unknown cause. So the zero of these shifts is unsure by about that much, and those from the blank were mostly more negative than the measured ones.", "threshold_shift_of_all_cells_V": {"mean": -0.601, "standard_error": 0.066, "cells": 128, "mean_from_the_stack_with_no_layer": -0.336}, "r2SCAN": {"vacuum_step_hafnia_less_silica_eV": -2.421, "slab_gap_eV": 2.798, "highest_filled_state_shares": {"Si": 0.03, "O": 0.81, "Hf": 0.0, "B": 0.01, "Bi": 0.14}, "lowest_empty_state_shares": {"Si": 0.0, "O": 0.39, "Hf": 0.59, "B": 0.0, "Bi": 0.02}, "threshold_shift_V": 0.399, "largest_force_left_eV_per_angstrom": 0.041, "dopants": {"B": {"effective_coordination_number": 2.97, "oxygen_bond_angstrom": 1.374, "share_of_its_oxygens_on_Si": 0.42, "share_of_its_oxygens_on_Hf": 0.5}, "Bi": {"effective_coordination_number": 3.89, "oxygen_bond_angstrom": 2.225, "share_of_its_oxygens_on_Si": 0.43, "share_of_its_oxygens_on_Hf": 0.64}}, "Si_O_Si_bridges": 39, "oxygens_on_one_Si": 18, "O_O_bonds": 0}, "structure_from_the_learned_potentials": {"cell_angstrom": [10.5, 10.5, 29.0], "elements": "Si O Si O Si O Si Si O O O Si O Si O O O Si O O O O Si O Si O O O O Si O O O O O O Si Si Si Si Si O O O O O Si O O O O O O O O O Si O O O Si Si O O O Si O Si O O Si Si O O Hf Hf O O Hf O Hf O O O O Hf Hf O Hf O Hf O O Hf O O O O O Hf O Hf O O O O Hf O O O O Hf O O Hf O O Hf Hf O O Hf O Hf Hf O Hf O O O Hf O O O Hf O O O O O O Hf Hf O B O O B O O O O O Bi O O O B O B Bi Bi O Bi", "tags": "01010000111111011111110110011001001011101000011110000010000101001101001012122112212112211222111221112121111122121111221112221212122122122212122211111111111111111111", "positions_angstrom": [[3.743, 9.258, 7.184], [4.874, 3.697, 10.809], [0.996, 9.025, 6.343], [3.368, 10.048, 15.461], [5.669, 6.847, 7.35], [3.729, 0.395, 7.398], [1.188, 6.043, 6.023], [9.689, 3.949, 5.792], [7.459, 9.449, 12.373], [0.45, 7.686, 14.003], [9.054, 4.121, 12.582], [8.7, 1.338, 9.28], [1.652, 7.106, 9.976], [1.856, 5.502, 10.23], [6.398, 7.084, 8.775], [6.831, 3.088, 11.944], [10.352, 10.218, 18.923], [8.079, 3.836, 11.28], [0.407, 4.747, 9.823], [8.791, 0.084, 10.312], [2.632, 1.595, 12.664], [2.662, 2.282, 10.085], [3.985, 4.706, 6.145], [7.673, 0.557, 14.355], [3.67, 9.229, 14.093], [5.349, 4.508, 5.219], [6.988, 3.467, 7.053], [8.752, 2.769, 10.156], [2.259, 9.346, 13.192], [10.188, 5.199, 8.458], [9.614, 4.097, 7.419], [10.37, 10.294, 14.263], [8.946, 6.193, 8.742], [3.477, 3.138, 6.383], [9.089, 6.966, 15.858], [4.702, 2.614, 8.465], [5.245, 1.3, 18.95], [8.657, 9.276, 11.287], [3.819, 3.377, 9.633], [4.295, 1.884, 7.08], [6.765, 9.798, 13.791], [2.595, 9.152, 6.035], [4.532, 5.652, 7.395], [8.241, 4.316, 5.086], [0.747, 9.041, 7.953], [3.006, 4.755, 9.309], [0.173, 7.144, 15.475], [8.218, 7.936, 10.486], [10.114, 9.086, 12.013], [8.18, 1.117, 6.048], [0.695, 7.567, 5.676], [9.844, 1.242, 8.058], [0.072, 10.287, 5.854], [0.232, 5.026, 5.206], [1.616, 9.812, 10.311], [2.716, 5.594, 5.62], [6.854, 4.629, 5.901], [5.634, 1.477, 6.268], [7.288, 1.22, 8.459], [8.324, 8.751, 17.918], [9.772, 1.103, 6.406], [9.237, 0.893, 14.753], [5.046, 8.304, 6.848], [3.22, 8.6, 8.577], [7.598, 5.27, 10.627], [7.72, 6.618, 9.683], [6.85, 6.189, 6.411], [1.727, 8.634, 9.259], [0.929, 5.877, 7.634], [10.278, 2.436, 5.608], [0.574, 9.16, 13.321], [7.044, 1.832, 6.963], [5.396, 1.389, 11.209], [2.966, 3.04, 21.901], [3.161, 1.255, 16.533], [1.718, 6.532, 23.487], [5.821, 4.787, 23.911], [8.878, 4.191, 15.033], [1.971, 10.425, 19.542], [0.571, 4.783, 23.914], [1.718, 3.034, 23.487], [3.945, 1.358, 20.029], [8.216, 3.034, 21.901], [5.99, 2.755, 19.213], [8.646, 3.27, 18.023], [9.63, 8.282, 22.383], [6.968, 3.035, 23.488], [3.537, 5.489, 15.316], [2.456, 3.262, 19.877], [0.574, 8.283, 23.907], [4.38, 8.286, 22.383], [5.495, 10.036, 22.098], [4.024, 4.839, 20.219], [7.19, 7.55, 16.537], [6.739, 5.047, 19.973], [0.573, 1.285, 23.91], [8.215, 6.538, 21.901], [8.811, 1.386, 19.904], [1.59, 8.286, 19.468], [2.524, 6.465, 19.884], [3.014, 4.788, 23.859], [8.258, 6.425, 19.715], [0.244, 6.531, 22.098], [6.328, 0.175, 19.337], [2.989, 6.111, 17.972], [4.372, 7.921, 20.132], [8.111, 9.872, 19.71], [1.571, 0.958, 17.632], [0.246, 3.035, 22.097], [2.964, 10.034, 21.9], [1.139, 1.762, 19.938], [9.631, 4.783, 22.384], [0.684, 5.634, 15.817], [2.609, 2.794, 15.483], [10.189, 1.76, 18.065], [6.93, 8.724, 14.975], [8.265, 1.288, 23.859], [1.717, 10.033, 23.484], [10.36, 8.268, 18.277], [3.228, 3.38, 18.022], [3.405, 9.928, 18.3], [9.631, 1.285, 22.383], [5.822, 1.285, 23.913], [6.966, 6.535, 23.486], [7.879, 3.276, 19.871], [3.015, 8.285, 23.858], [2.278, 4.442, 16.484], [3.014, 1.286, 23.852], [9.355, 8.202, 20.275], [8.262, 4.786, 23.856], [4.38, 4.786, 22.384], [1.409, 4.886, 20.06], [8.266, 8.285, 23.859], [8.214, 10.036, 21.902], [9.383, 4.865, 16.87], [5.494, 3.035, 22.099], [2.965, 6.535, 21.901], [5.823, 8.288, 23.91], [9.224, 4.738, 20.339], [0.242, 10.034, 22.097], [6.798, 8.096, 20.054], [4.382, 1.285, 22.382], [6.968, 10.035, 23.488], [5.494, 6.537, 22.096], [9.116, 3.547, 13.868], [5.576, 6.55, 15.775], [4.939, 1.368, 17.372], [5.564, 8.026, 19.454], [2.065, 4.901, 11.725], [7.605, 5.847, 17.684], [5.081, 9.868, 13.483], [5.576, 7.909, 18.056], [0.515, 3.59, 17.381], [1.285, 2.878, 11.764], [9.591, 2.24, 13.882], [9.437, 1.089, 16.353], [0.882, 8.169, 16.549], [4.392, 6.503, 15.108], [9.955, 6.331, 18.417], [5.667, 2.681, 11.325], [3.471, 0.36, 11.174], [3.518, 8.189, 17.142], [3.914, 7.658, 14.426], [5.278, 4.728, 18.42]]}, "structure_after_r2SCAN": {"cell_angstrom": [10.5, 10.5, 29.0], "elements": "Si O Si O Si O Si Si O O O Si O Si O O O Si O O O O Si O Si O O O O Si O O O O O O Si Si Si Si Si O O O O O Si O O O O O O O O O Si O O O Si Si O O O Si O Si O O Si Si O O Hf Hf O O Hf O Hf O O O O Hf Hf O Hf O Hf O O Hf O O O O O Hf O Hf O O O O Hf O O O O Hf O O Hf O O Hf Hf O O Hf O Hf Hf O Hf O O O Hf O O O Hf O O O O O O Hf Hf O B O O B O O O O O Bi O O O B O B Bi Bi O Bi", "tags": "01010000111111011111110110011001001011101000011110000010000101001101001012122112212112211222111221112121111122121111221112221212122122122212122211111111111111111111", "positions_angstrom": [[3.743, 9.258, 7.184], [4.868, 3.671, 10.816], [0.996, 9.025, 6.343], [3.089, 9.949, 15.285], [5.669, 6.847, 7.35], [3.729, 0.395, 7.398], [1.188, 6.043, 6.023], [9.689, 3.949, 5.792], [7.249, 9.395, 12.242], [0.174, 7.627, 13.857], [9.045, 4.124, 12.524], [8.693, 1.356, 9.259], [1.652, 7.101, 9.976], [1.857, 5.5, 10.232], [6.398, 7.084, 8.775], [6.843, 3.089, 11.933], [9.897, 10.142, 18.697], [8.069, 3.838, 11.228], [0.411, 4.743, 9.822], [8.695, 0.112, 10.292], [2.65, 1.497, 12.589], [2.65, 2.303, 10.06], [3.985, 4.706, 6.145], [7.399, 0.527, 14.178], [3.413, 9.171, 13.892], [5.349, 4.508, 5.219], [6.988, 3.467, 7.053], [8.758, 2.785, 10.118], [1.991, 9.3, 13.062], [10.188, 5.199, 8.458], [9.614, 4.097, 7.419], [10.115, 10.222, 14.192], [8.946, 6.193, 8.742], [3.477, 3.138, 6.383], [8.715, 6.962, 15.688], [4.702, 2.614, 8.465], [4.734, 1.216, 18.711], [8.498, 9.287, 11.203], [3.82, 3.39, 9.624], [4.295, 1.884, 7.08], [6.489, 9.779, 13.611], [2.595, 9.152, 6.035], [4.532, 5.652, 7.395], [8.241, 4.316, 5.086], [0.747, 9.041, 7.953], [3.021, 4.772, 9.314], [-0.205, 7.08, 15.298], [8.154, 7.93, 10.427], [9.945, 9.095, 11.902], [8.18, 1.117, 6.048], [0.695, 7.567, 5.676], [9.844, 1.242, 8.058], [0.072, 10.287, 5.854], [0.232, 5.026, 5.206], [1.584, 9.8, 10.304], [2.716, 5.594, 5.62], [6.854, 4.629, 5.901], [5.634, 1.477, 6.268], [7.288, 1.22, 8.459], [7.829, 8.679, 17.711], [9.772, 1.103, 6.406], [8.956, 0.827, 14.608], [5.046, 8.304, 6.848], [3.22, 8.6, 8.577], [7.559, 5.259, 10.593], [7.702, 6.599, 9.655], [6.85, 6.189, 6.411], [1.718, 8.626, 9.256], [0.929, 5.877, 7.634], [10.278, 2.436, 5.608], [0.348, 9.123, 13.218], [7.044, 1.832, 6.963], [5.406, 1.372, 11.257], [2.39, 2.949, 21.658], [2.694, 1.201, 16.264], [1.141, 6.441, 23.245], [5.244, 4.695, 23.668], [8.538, 4.088, 14.91], [1.49, 10.311, 19.328], [-0.006, 4.692, 23.671], [1.142, 2.943, 23.244], [3.431, 1.264, 19.779], [7.639, 2.942, 21.659], [5.471, 2.675, 18.964], [8.216, 3.17, 17.83], [9.053, 8.191, 22.14], [6.391, 2.943, 23.245], [3.142, 5.457, 15.122], [1.948, 3.178, 19.597], [-0.003, 8.192, 23.665], [3.804, 8.195, 22.14], [4.918, 9.945, 21.855], [3.495, 4.741, 19.971], [6.769, 7.459, 16.308], [6.22, 4.962, 19.73], [-0.004, 1.193, 23.668], [7.638, 6.446, 21.658], [8.317, 1.29, 19.73], [1.046, 8.196, 19.302], [1.97, 6.376, 19.641], [2.437, 4.696, 23.617], [7.747, 6.34, 19.488], [-0.333, 6.44, 21.855], [5.806, 0.092, 19.116], [2.477, 6.019, 17.746], [3.847, 7.794, 19.879], [7.578, 9.792, 19.483], [1.165, 0.906, 17.431], [-0.331, 2.943, 21.854], [2.388, 9.942, 21.657], [0.644, 1.672, 19.726], [9.054, 4.691, 22.142], [0.262, 5.557, 15.626], [2.117, 2.736, 15.204], [9.766, 1.688, 17.911], [6.565, 8.721, 14.821], [7.688, 1.197, 23.616], [1.14, 9.942, 23.242], [9.851, 8.204, 18.058], [2.799, 3.292, 17.749], [2.902, 9.751, 18.092], [9.054, 1.194, 22.141], [5.246, 1.193, 23.67], [6.39, 6.444, 23.244], [7.357, 3.173, 19.628], [2.438, 8.193, 23.615], [1.856, 4.381, 16.236], [2.438, 1.195, 23.61], [8.82, 8.129, 20.043], [7.685, 4.694, 23.613], [3.804, 4.694, 22.141], [0.894, 4.778, 19.856], [7.689, 8.194, 23.617], [7.638, 9.945, 21.659], [8.981, 4.777, 16.729], [4.918, 2.944, 21.856], [2.389, 6.444, 21.658], [5.247, 8.196, 23.667], [8.685, 4.643, 20.103], [-0.335, 9.942, 21.855], [6.267, 8.017, 19.829], [3.806, 1.193, 22.139], [6.392, 9.944, 23.246], [4.917, 6.445, 21.853], [8.932, 3.484, 13.763], [5.276, 6.392, 15.453], [4.446, 1.248, 17.135], [5.046, 7.904, 19.209], [2.077, 4.895, 11.726], [7.185, 5.749, 17.467], [4.811, 9.835, 13.286], [5.086, 7.743, 17.812], [0.122, 3.534, 17.254], [1.32, 2.862, 11.781], [9.384, 2.172, 13.784], [9.059, 0.995, 16.211], [0.508, 8.077, 16.402], [4.059, 6.416, 14.854], [9.508, 6.263, 18.251], [5.673, 2.666, 11.339], [3.482, 0.363, 11.022], [3.024, 8.088, 16.865], [3.644, 7.589, 14.166], [4.772, 4.676, 18.173]]}, "run_times": ["melt and quench of 2 cells with the learned potential PET-MAD, 64 runs (164 atoms): 2,165 to 8,249 s each on 4 vCPUs (AMD EPYC, Intel Xeon).", "r²SCAN relaxation, 128 runs (164 atoms): 113 to 926 s each on 16 vCPUs (AMD EPYC, Intel Xeon).", "HSE06 single point, 4 runs (164 atoms): 850 to 1,168 s each on 16 vCPUs (Intel Xeon)."]}